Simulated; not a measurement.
{"formula": "AlTe", "space_group": "R-3m", "property": "electric field gradients and quadrupole couplings", "method": {"name": "r²SCAN+rVV10", "program": "dft", "known_error": "In our tests on 74 crystals, 83 quadrupole couplings of various elements lay typically 10% from the measured ones, and within 25% four times in five, though small ones can be far off."}, "notes": ["The gradients are for atoms at rest. Vzz is the tensor's principal value of largest size. A coupling is the size of eQVzz/h, for the isotope's tabulated quadrupole moment Q (Stone, IAEA, INDC(NDS)-0833, 2021).", "Spin–orbit coupling is left out, which can move the gradients at and beside Te. In our tests it moved some heavy elements' by next to nothing, and Bi's in Bi₂Se₃ by over half.", "The remaining notes are on the crystal's structure and ground state.", "The gap in r²SCAN+rVV10 is typically 20 to 30% too narrow, by our tests."], "values": {"sites": {"Al": {"Vzz_1e21_V_per_m2": -3.48, "asymmetry": 0.0, "Vzz_axis": "along c (towards a neighbouring Al)", "isotope": "27Al", "quadrupole_coupling_size_MHz": 12.3, "highest_NQR_line_MHz": 3.7}, "Te": {"Vzz_1e21_V_per_m2": -14.4, "asymmetry": 0.0}}}, "structure": {"cell": {"a": 4.095, "c": 25.921}, "sites": [["Al", "6c", 0, 0, 0.0492], ["Te", "6c", 0, 0, 0.2356]], "relaxed_in": "r²SCAN+rVV10", "starting_structure": "a calculated one from the Alexandria database"}, "ground_state": {"method": "r²SCAN+rVV10", "program": "dft", "energy_above_hull_meV_per_atom": 4, "magnetic_order": "none"}, "notes_on_the_results": {"notes": ["By Löwdin's projections, Al's p orbital along the axis of Vzz holds 0.79 electrons, and the two across it 0.55 each on average. These counts move charge from anions to cations, so they compare only between sites with like neighbours, and to about 0.03 electron. In our tests such counts followed large changes of a gradient, but not always those of about 10%.", "The remaining notes are on the crystal's structure and ground state.", "The crystal's relaxation began in space group C2/m with 4 atoms in the primitive cell, and ended within 0.03 Å of the higher symmetry of space group R-3m."]}, "run_times": {"this_property": ["r²SCAN+rVV10 single point with electric field gradients (4 atoms, 288 k-points): 14 s on 4 vCPUs (Intel Xeon).", "r²SCAN+rVV10 single point (4 atoms, 288 k-points): 16 s on 4 vCPUs (Intel Xeon).", "Together these used 2.0 vCPU-minutes."]}}